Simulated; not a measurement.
{"formula": "Cd5Se4S", "space_group": "P3m1", "property": "point defect", "of": {"defect": "S vacancy", "site": ["S", "1b", "1/3", "2/3", 0.0207]}, "method": {"name": "DD-RSH-CAM supercell at one k-point, with the atoms held where r²SCAN+rVV10 left them after a search in PBEsol, and corrected for its size", "program": "VASP 6.6.1, with our DFT code for the band gap and the permittivities, and pydefect 0.10.1 for the correction", "known_error": "Seven anion vacancies' levels were 0.2 eV from measured ones on average."}, "notes": ["The exact exchange is cut off at 8.1 Å, the radius of a sphere of the supercell's volume, but the nearest images lie only 8.6 Å apart. A bond's or an ion's electrons spread over an Å or two, so they partly exchange with their own copies, which lowers the valence band, and can put a level in DD-RSH-CAM too high in the gap by perhaps 0.2 eV."], "caution": "Some of these results are doubtful; see the notes after them.", "values": {}, "structure": {"cell": {"a": 4.281, "c": 34.916}, "sites": [["Cd", "1a", 0, 0, 0], ["Cd", "1a", 0, 0, 0.1952], ["Cd", "1a", 0, 0, 0.3902], ["Cd", "1a", 0, 0, 0.5934], ["Cd", "1a", 0, 0, 0.7966], ["Cd", "1b", "1/3", "2/3", 0.0934], ["Cd", "1b", "1/3", "2/3", 0.2885], ["Cd", "1b", "1/3", "2/3", 0.4918], ["Cd", "1b", "1/3", "2/3", 0.695], ["Cd", "1b", "1/3", "2/3", 0.8983], ["Se", "1a", 0, 0, 0.1193], ["Se", "1a", 0, 0, 0.3145], ["Se", "1a", 0, 0, 0.5177], ["Se", "1a", 0, 0, 0.7209], ["Se", "1a", 0, 0, 0.9241], ["Se", "1b", "1/3", "2/3", 0.4161], ["Se", "1b", "1/3", "2/3", 0.6193], ["Se", "1b", "1/3", "2/3", 0.8225], ["S", "1b", "1/3", "2/3", 0.0207], ["S", "1b", "1/3", "2/3", 0.2159]], "relaxed_in": "r²SCAN+rVV10", "starting_structure": "a calculated one from the Alexandria database"}, "ground_state": {"method": "r²SCAN+rVV10", "program": "our DFT code", "energy_above_hull_meV_per_atom": 5, "magnetic_order": "none"}, "notes_on_the_results": {"notes": ["Charges from +2 to 0 were calculated, in a supercell of 80 atoms whose images lie 8.6 Å apart. There, at one mean-value k-point, away from Γ, VASP relaxed eight defect structures with PBEsol, and then, with r²SCAN+rVV10, the best at each charge that the defect held. A relaxation stops, often at its first step in the second functional, once it is predicted to gain under 4 meV more in the first or 8 meV in the second, and that gain is counted. One that runs out of steps may have up to 50 meV left. The size correction (after Kumagai and Oba) uses a static permittivity taken as 9.3 to 9.8 by axis. In our DFT code's perturbation theory with r²SCAN a polar vibration is too near zero in frequency to fix the permittivity, and that vibration is taken as real and very soft. Of two sites it is on the one that is lowest at a charge of +2, by 0.16 eV in PBEsol. Its other charges were started only there, and on another site its levels may differ.", "VASP then ran DD-RSH-CAM on three of the defect's structures and on the perfect cell, with the atoms held. Those are the states that were stable in r²SCAN or might become so, and the hybrid hasn't tested any other charge. The valence-band top is the perfect cell's highest level, moved by r²SCAN's step from its k-point to the true top, and the gap of 2.1 eV is DD-RSH-CAM's by our DFT code. DD-RSH-CAM's share of exact exchange falls from 100% at short range to 16% at long range, which is the inverse of the crystal's electronic permittivity, and is half way between at 0.4 Å.", "Its levels in DD-RSH-CAM aren't settled, since the exact exchange reaches too far for a supercell of this shape.", "Counting from the valence-band top, the study from r²SCAN+rVV10's energies, in HSE06's gap of 1.6 eV, has (+2/0) at 0.68 eV. That puts (+2/0) 0.89 eV below HSE06's conduction-band bottom.", "These further numbers aren't settled. By DD-RSH-CAM's own states, at +2, +1 and 0, (+2/0) lies 0.69 eV below the conduction-band bottom.", "The remaining notes are on the crystal's structure and ground state.", "At its size, the gap in r²SCAN+rVV10 is typically 20 to 40% too narrow, by our tests, and can be under half the real one."]}, "run_times": {"this_property": ["Our DFT code, r²SCAN DFPT permittivity and Born charges with their ground state (20 atoms, 64 k-points, 200-point k-mesh for the density and further k-points of its own for the field's response): 5.2 min on 16 vCPUs (Intel Xeon).", "Our DFT code, RPA@r²SCAN dielectric matrix at one q-point with its ground state (20 atoms, 4 k-points, 2,312 empty bands, 100 eV screening cutoff): 3.1 min on 16 vCPUs (Intel Xeon).", "Our DFT code, DD-RSH-CAM single point (20 atoms, 49 k-points): 4.9 min on 16 vCPUs (Intel Xeon).", "Our DFT code, r²SCAN single point (20 atoms, 27 k-points): 28 s on 4 vCPUs (AMD EPYC).", "Our DFT code, r²SCAN single point (20 atoms, 144 k-points): 23 s on 16 vCPUs (AMD EPYC).", "Our DFT code, r²SCAN single point with band energies (20 atoms, 27 k-points, bands at 26 k-points): 19 s on 16 vCPUs (AMD EPYC).", "Our DFT code, r²SCAN single point with band energies (20 atoms, 27 k-points, bands at 6 k-points): 28 s on 4 vCPUs (AMD EPYC).", "Our DFT code, HSE06 single point (20 atoms, 49 k-points): 3.8 min on 16 vCPUs (AMD EPYC).", "Our DFT code, r²SCAN single point with band energies (20 atoms, 49 k-points, bands at 4 k-points): 1.7 min on 4 vCPUs (AMD EPYC 7R43).", "Our DFT code, r²SCAN DFPT Γ-point phonons, permittivity and Born charges with their ground state (20 atoms, 64 k-points, 200-point k-mesh for the density and further k-points of its own for the field's response): 6.2 min on 16 vCPUs (Intel Xeon 6975P-C).", "pydefect, finite-size charge corrections, 16 runs: 2 to 6 s each on 4 vCPUs, summing to 48 s.", "Its runs, timed or not, include those on the perfect crystal, and the semilocal search for the defect's structures."]}}